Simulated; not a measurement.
{"property": "core-level binding energies and their shifts (XPS)", "surface": "bare Cu(111)", "species": "C6H6 (benzene), adsorbed whole. Its C is near enough to the surface's Cu for a long or partial bond.", "structure_from": "r²SCAN+rVV10 in our DFT code relaxed it, after a search with a learned potential. It's the lowest structure found in which the adsorbate stays whole, and its reactions, which may lead lower, weren't searched for. In that functional it lies at -0.79 eV from the clean slab and the free adsorbate.", "series": ["Core levels after adsorption of substituted benzenes on bare Cu(111), changing the substituent", "Core levels after adsorption of aromatic rings on bare Cu(111), changing the ring", "Core levels after adsorption of C6H6 on the close-packed faces of bare metals, changing the metal", "Core levels after adsorption of C6H6 on the metals, nitrides and oxides that meet in selective deposition, changing the surface"], "slab": "The slab was cut from the bulk crystal, with 4 atomic layers. The lowest 2 are held at the bulk's places. Here its cell has 64 Cu, 6 C and 6 H in all, on 0.88 nm², which makes 1.14 of the added species per nm².", "definition": "A binding energy is the energy that takes one electron out of that atom's core shell, with the other electrons relaxed and the nuclei held, as in the main line of an X-ray photoelectron spectrum (XPS). It counts from the Fermi level. For a shift from a gas, the clean face's work function is added. A shift is this line less the other, so that a positive one is a higher binding energy. Its initial-state part is the change in the depth of the shell's Kohn–Sham level without a hole, and its final-state part is the rest, which is negative where the hole is better screened. Satellites, multiplets and vibrations are left out.", "method": "Plane-wave PAW DFT in VASP 6.6.1, in r²SCAN, RPBE and PBEsol, all on that one structure, with a cutoff of 450 eV, real-space projectors, Gaussian smearing of 0.15 eV, a shifted 4×4 mesh, and the Coulomb kernel cut off across the vacuum. The PAW files are Cu, C and H. Each energy is the difference of two self-consistent total energies, with and without the hole (ΔSCF). The hole is spherical and has no spin, and the rest of the core is frozen. The runs have no spin. The electron goes to the Fermi level. Our own classical correction, for a charge and its mirror image with the calculated dipole, takes out the repulsion of the hole's periodic images. Charges are Bader's, from critic2, and count the hole's own. They're only a rough guide to a shift, since a hole makes its atom's basin swell, and the border between two atoms of one element moves easily. So a species' gain of Bader electrons overstates what the hole draws from the slab, most of all where its atom is bonded to the surface. A bond here is a distance within about 0.4 Å of the sum of two covalent radii.", "scale": "The calculation gives only differences, so each functional is made to match one measured line of each element, which no shift depends on: C 1s at 290.84 eV in CH4 gas (as given by Wang and Chong, 2025); Cu 2p3/2 at 932.7 eV from the Fermi level in copper (as given by the X-Ray Data Booklet).", "known_errors": "Our lab check was on faces of metals, clean and with atoms or small molecules. r²SCAN missed 19 measured shifts of the substrate's own top atoms by 0.07 eV on average, or 20% of their mean size (RPBE by 0.06 eV and PBEsol by 0.06 eV), and by 0.1 at most, and had the right sign in 15 of the 15 of 0.2 eV or more. It missed 34 binding energies by 0.20 eV on average, or 0.05% (RPBE by 0.26 eV and PBEsol by 0.27 eV), and by 0.7 at most. In a change of those from one species or surface to another it missed by 0.29 eV, or 23% of the changes' mean size. That met our own marks. It had no case like this one, with such a species on this sort of substrate, so these values' errors may be larger. On the molecules by which we chose the PAW files, r²SCAN's shifts differed on average from those of all-electron PySCF, whose whole core relaxes, by 0.05 eV for C (1%; 10 molecules; 0.03 eV in the final-state part alone) and 0.09 eV for Cu (16%; 3 molecules; 0.10 eV in the final-state part alone). In tests on Al, Cu or Ru, a line moved by 0.02 eV on average and 0.07 at most with the holes twice as far apart, at the same coverage (6 holes, in PBEsol); by 0.01 eV on average and 0.02 at most with a finer k-mesh (6 holes, in PBEsol); by 0.04 eV on average and 0.14 at most with a cutoff of 600 eV and exact projectors (6 holes, in r²SCAN). At the top of a tall species the holes' distance moved one by 0.11 eV. No thicker slab of a metal was tested. No shift of a surface species from a free molecule was checked against measurements, and such a one also has the error of the face's vacuum level. The lines are for this coverage, and include the field of the species in the other cells. In three PBEsol tests outside metals, a quarter of the coverage moved a line by 0.14 to 0.37 eV, or 14 to 27% of the species' change to the vacuum level. A line also depends on its structure: bonds 0.02 Å shorter moved one molecule's Hf 4f by 0.22 eV.", "substrate": {"about": "Its own lines are of a hole in a supercell of 64 atoms of the bulk crystal, at the slab's calculated lattice. The scales' crystals have lattices of their own, so even a pure metal's line can differ a little from the one that sets its scale.", "binding_energy_eV": {"Cu 2p3/2": {"r²SCAN": 932.8, "RPBE": 932.81, "PBEsol": 932.81}}, "clean_face's_work_function_eV": {"r²SCAN": 4.85, "RPBE": 4.61, "PBEsol": 4.92}, "work_function_with_the_species_in_r²SCAN_eV": 3.93}, "lines": [{"line": "C 1s", "atom": "C1", "which_is": "C in C6H6 (which has no bond to the surface), bonded to H and 2 C", "atoms_like_it_with_itself": 6, "bond_lengths_ang": {"H": [1.08], "C": [1.4, 1.4]}, "height_over_the_clean_face's_outermost_heavy_atom_ang": 2.7, "doubt": "The hole draws much of an electron from the slab, although its species has no bond to the surface. That state may be weak in a spectrum, whose main line would then lie higher.", "binding_energy_eV": {"r²SCAN": 284.46, "RPBE": 284.4, "PBEsol": 284.43}, "shifts": [{"from": "free C6H6's C bonded to H and 2 C", "eV": {"r²SCAN": -1.0, "RPBE": -1.22, "PBEsol": -1.05}, "initial-state_part_in_r²SCAN_eV": 1.62, "final-state_part_in_r²SCAN_eV": -2.62}], "in_r²SCAN": {"bader_charge_without_and_with_the_hole_e": [-0.1, -1.28], "species'_gain_of_bader_electrons_with_the_hole": 0.69, "range_of_the_like_atoms'_initial-state_shifts_from_this_one_eV": [-0.01, 0.09], "correction_for_the_hole's_images_already_included_eV": -0.02}}], "agreement_of_the_functionals": {"shifts_whose_sign_they_agree_on": 1, "shifts_whose_sign_they_disagree_on": 0, "their_mean_span": "0.22 eV, or 22% of the shifts' mean size"}, "structure": {"about": "In Å, with z along the outward normal. The atoms with lines are numbered, and the rest of the species and the slab's nearest atoms follow.", "cell_ang": [[10.07, 0.0, 0.0], [-5.035, 8.721, 0.0], [0.0, 0.0, 19.0]], "atoms": ["C1 0.00 0.00 0.00", "C -1.22 -0.68 0.00", "C -1.24 -2.08 0.00", "C -0.04 -2.79 0.00", "C 1.18 -2.12 0.01", "C 1.20 -0.72 0.01", "H 0.02 1.08 0.04", "H -2.15 -0.12 0.02", "H -2.19 -2.61 0.03", "H -0.06 -3.88 0.03", "H 2.11 -2.67 0.05", "H 2.15 -0.19 0.04", "Cu -1.26 -2.16 -2.66", "Cu -5.01 -8.65 -2.66", "Cu -8.76 -2.16 -2.66", "Cu -7.54 -8.68 -2.71", "Cu -10.04 -4.34 -2.71", "Cu -7.51 0.04 -2.71", "Cu -3.77 -2.15 -2.70", "Cu -3.75 -6.49 -2.70", "Cu -6.27 -6.49 -2.70", "Cu -7.52 -4.34 -2.70", "Cu -2.50 -4.34 -2.70", "Cu -6.25 -2.15 -2.70"]}, "run_times": ["the ground state of a slab in VASP, in PBEsol and then RPBE and then r²SCAN (76 atoms): 2,006 s on 16 vCPUs (AMD EPYC).", "a core hole of a slab in VASP, in PBEsol and then RPBE and then r²SCAN (76 atoms): 2,334 s on 16 vCPUs (AMD EPYC)."]}